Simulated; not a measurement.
{"formula": "Y3Rh4Ge13", "space_group": "Pm-3n", "property": "relaxed structure and formation energy", "method": {"name": "r²SCAN", "program": "dft", "known_error": "On alloys and other crystals with few anions or none in our tests, it missed measured formation enthalpies by 0.05 eV per atom and volumes by 1.5% on average. Its competing phases and elements may have used any of our builds. Put on one zero, their energies agreed within 0.13 meV per atom in nine of ten, but about one magnetic run in fifty ended in another state."}, "notes": ["A learned potential took the relaxation's first steps, and DFT finished it. No distortion of lower symmetry was looked for, except any that an order of spins or orbitals brings, so the crystal may be unstable against one.", "The hull is built from a list of measured and predicted phases of these elements, in the same method. Most of those were relaxed by a learned potential and then loosely by DFT, which in a few left the potential's cell as it was.", "In our tests the cohesive energies of 22 transition metals missed by 0.4 eV per atom on average, and a compound carries its elements' errors in proportion.", "The states at the Fermi level are averaged over about 0.1 eV.", "A label such as Ge1 counts that element's sites, in the structure's order.", "The formation energy is relative to hcp Y (ferromagnetic in r²SCAN, unlike the real metal; the moments lower that metal by about 40 meV per Y atom), fcc Rh and diamond Ge.", "Our list of phases has no other structure of this formula, so none was compared."], "structure": {"cell": {"a": 8.965}, "sites": [["Y", "6c", 0.25, 0, 0.5], ["Rh", "8e", 0.25, 0.25, 0.25], ["Ge", "2a", 0, 0, 0], ["Ge", "24k", 0, 0.1464, 0.3076]], "relaxed_in": "r²SCAN", "before_relaxation": {"source": "a calculated one from the Materials Project", "space_group": "Pm-3n", "cell": {"a": 9.034}, "sites": [["Y", "6c", 0.25, 0, 0.5], ["Rh", "8e", 0.25, 0.25, 0.25], ["Ge", "2a", 0, 0, 0], ["Ge", "24k", 0, 0.1469, 0.3095]]}}, "values": {"formation_energy_eV_per_atom": -0.522, "energy_above_hull_meV_per_atom": 75, "cohesive_energy_eV_per_atom": 4.75, "band_gap_eV": 0.0, "states_at_fermi_level_per_eV_per_atom": 0.27, "unenhanced_sommerfeld_coefficient_mJ_per_K2_per_mol_of_atoms": 0.65, "density_g_per_cm3": 7.48, "volume_Å3_per_atom": 18.02, "magnetic_order": "none", "dimensions_of_bonding": 3, "is_polar": false, "nearest_neighbours_Å": {"Rh–Ge": 2.48, "Ge–Ge": 2.62, "Y–Ge": 3.12}, "neighbours": {"Y": "12 Ge (8 at 3.12 and 4 at 3.21 Å) and 4 Rh at 3.17 Å", "Rh": "6 Ge at 2.48 Å and 3 Y at 3.17 Å", "Ge1": "12 Ge at 3.05 Å [distorted icosahedron]", "Ge2": "2 Rh at 2.48 Å, 4 Ge (1 at 2.62, 1 at 3.05 and 2 at 3.07 Å) and 3 Y (2 at 3.12 and 1 at 3.21 Å)"}, "lowest_mixture_of_other_formulas": [{"formula": "Y2Rh3Ge5", "space_group": "C2/c", "share_of_atoms": 0.5, "formation_energy_eV_per_atom": -0.836, "structure_is_from": "the Materials Project"}, {"formula": "Ge", "share_of_atoms": 0.3}, {"formula": "YRhGe2", "space_group": "Immm", "share_of_atoms": 0.2, "formation_energy_eV_per_atom": -0.895, "structure_is_by_analogy": true}], "energy_above_that_mixture_meV_per_atom": 75}, "notes_on_the_results": {"notes": ["The relaxed crystal is itself among the listed phases, one from the Materials Project, and the Materials Project or the COD lists a sample in its space group.", "No lower state came from starting with parallel spins."]}, "run_times": {"relaxation_and_ground_state": ["The learned potential PET-MAD, first guess at the structure, which DFT may not use (40 atoms): 15 s on 4 vCPUs (AMD EPYC).", "r²SCAN single point, 3 runs (40 atoms, spin-polarised): from 15 s (3×3×3 k-mesh) to 22 s (54 k-points, light settings) on 16 vCPUs (AMD EPYC), summing to 55 s.", "r²SCAN single point (40 atoms, 54 k-points, light settings): 23 s on 4 vCPUs (AMD EPYC).", "r²SCAN relaxation, 2 runs (40 atoms): 19 s (128 k-points, 3 steps) and 23 s (54 k-points, 5 steps) on 16 vCPUs (AMD EPYC).", "r²SCAN single point with band energies (40 atoms, 54 k-points, bands at 36 k-points): 35 s on 16 vCPUs (AMD EPYC).", "Together these used 38 vCPU-minutes."]}}